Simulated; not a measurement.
{"title": "The residual resistivity of Mo (bcc) with Ag on sites of Mo, 6.0 for each 100 of all its sites", "composition, at.%": {"Mo": 94.0, "Ag": 6.0}, "the perfect crystal": "Mo (bcc), Im-3m (229)", "series": ["The residual resistivity of Mo (bcc) with Ag on sites of Mo", "The residual resistivity of Mo (bcc) with defects, about 6 for each 100 of all the crystal's sites", "The residual resistivity of metals with Ag on sites of the host, about 6 for each 100 of all the crystal's sites"], "method": "The Kubo–Greenwood formula, summed by our own script on the levels and velocities of plane-wave PAW DFT in VASP 6.6.1, in r²SCAN, PBEsol and LDA, all on structures that PBEsol relaxed at 400 eV on 2×2×2 k-points. Each method has one self-consistent run on each cell, on 8 other inequivalent k-points, at 400 eV, with a Gaussian smearing of 0.1 eV and the PBE PAW datasets Mo and Ag. The runs have no spin, and no moments were tried. A periodic cell conducts perfectly by itself, so each one's conductivity, as a mean over directions, was summed with an added scattering rate η of 0.1 to 0.5 eV (a Lorentzian's half width), and fitted to 1/(ρ + aη) + cη. The result is the cells' mean ρ, and the extrapolation is our own. The atoms are at rest, so it leaves out phonons, as well as grain boundaries, surfaces, spin–orbit coupling and localisation beyond the cell.", "structures found by": "Three supercells of different shapes each had 200 Mo sites. In each, 12 random Mo atoms were replaced by Ag. Each cell was shaken and relaxed on the learned potential PET-MAD, and PBEsol then relaxed its atoms and its cell. The disorder is frozen in, and wasn't annealed. We didn't calculate whether the crystal would hold so much, or would hold it in this form, so a real film may instead have other defects, clusters or a second phase.", "our tests": "We compared about 680 of our results with about 3 defects for each 100 sites, in PBEsol, with the dilute limit by another method and program, which they needn't match exactly. In hosts with ample carriers, about 530 defects with no spin gave a median of 0.99 times that limit, with four fifths between 0.78 and 1.22 times, and all between 0.3 and 2.5. Another 70 weak scatterers, whose limit is under 5 µΩ·cm, gave 0.8 to 2.3 times, and 34 that were run with spin 0.2 to 1.9. In semimetals and other hosts with few carriers, 46 gave 0.1 to 3.3 times. That leaves out the cases that we call unresolved and ten whose guests lay in another place, and no larger amount was compared. The functionals share these errors, so their spread is no bound on them.", "lab check": "This method narrowly passed its lab check on crystals. r²SCAN (or PBEsol, for three with moments) was off by a factor of 1.32 on average, where our limit for passing is 1.35, against the measured residual resistivities of 21 crystals with 2 to 26% of vacancies or solutes. It gave 0.6 to 1.3 times the measured value, but 3.5 times for one nitride whose perfect crystal is unstable. It put in the right order all ten pairs that differ only in amount, and whose measured values differ by over 20%. None had interstitials or exchanged atoms, and none was of NiAl, TiN, Ru, Mo, Rh or Ir.", "results": {"r²SCAN": {"the residual resistivity, in µΩ·cm": 36.0, "the same from each cell alone, µΩ·cm": [37.6, 33.6, 36.8], "the same from η of 0.2 to 0.6 eV, µΩ·cm": 38.2, "the same for the perfect crystal, which should give zero, µΩ·cm": 0.1, "states at the Fermi level, per eV and atom": 0.57, "the perfect crystal's states there": 0.52}, "PBEsol": {"the residual resistivity, in µΩ·cm": 36.9, "the same from each cell alone, µΩ·cm": [38.6, 33.6, 38.6], "the same from η of 0.2 to 0.6 eV, µΩ·cm": 38.8, "the same for the perfect crystal, which should give zero, µΩ·cm": 0.1, "states at the Fermi level, per eV and atom": 0.62, "the perfect crystal's states there": 0.57}, "LDA": {"the residual resistivity, in µΩ·cm": 36.9, "the same from each cell alone, µΩ·cm": [38.7, 33.0, 38.9], "the same from η of 0.2 to 0.6 eV, µΩ·cm": 38.6, "the same for the perfect crystal, which should give zero, µΩ·cm": 0.1, "states at the Fermi level, per eV and atom": 0.63, "the perfect crystal's states there": 0.57}}, "the methods' range, as % of their mean": 2, "the resistivity over the number of defects for each 100 of all the sites, µΩ·cm": {"r²SCAN": 6.0, "PBEsol": 6.1, "LDA": 6.1}, "each element's rough share of the states at the Fermi level within the atoms' spheres, in r²SCAN, %": {"Mo": 97, "Ag": 3}, "the relaxed cells, in PBEsol": {"density, g/cm³": 10.5, "the perfect crystal's density, g/cm³": 10.5, "swelling over the perfect crystal with as many sites, % by volume (unsure by 0.5 points or more)": 0.4, "the largest principal strain of any cell against the perfect crystal, at equal volumes, % (unsure by up to 2 points)": 0.2, "rms move of the atoms from their sites, Å": 0.05, "shortest and typical distance from an atom of the first element to the nearest of the second, Å": {"Ag–Ag": [2.69, 3.16], "Ag–Mo": [2.72, 2.75], "Mo–Mo": [2.54, 2.66]}}, "the first cell": {"vectors, Å": [[-3.123, -6.251, -12.503], [3.131, -12.505, 6.251], [-14.075, -1.558, 4.691]], "atoms, Å": [["Mo", -9.38, -18.74, -3.13], ["Mo", -7.77, -17.2, -4.67], ["Mo", -6.25, -15.63, -6.24], ["Mo", -6.29, -18.79, -3.09], ["Mo", -3.08, -15.58, -6.31], ["Mo", -1.53, -14.03, -7.77], ["Mo", -1.59, -17.21, -4.68], ["Mo", -14.06, -14.06, -4.69], ["Mo", -12.49, -12.56, -6.22], ["Mo", -14.06, -17.18, -1.55], ["Mo", -12.5, -15.61, -3.12], ["Mo", -10.94, -14.06, -4.67], ["Mo", -9.41, -12.46, -6.22], ["Mo", -7.83, -10.97, -7.81], ["Mo", -6.28, -9.36, -9.35], ["Mo", -4.68, -7.85, -10.94], ["Mo", -12.52, -18.75, -0.02], ["Mo", -10.94, -17.2, -1.56], ["Mo", -9.37, -15.63, -3.11], ["Mo", -7.82, -14.06, -4.73], ["Mo", -6.22, -12.47, -6.21], ["Mo", -4.68, -10.92, -7.85], ["Mo", -3.1, -9.36, -9.33], ["Mo", -7.82, -17.19, -1.52], ["Mo", -6.28, -15.59, -3.09], ["Mo", -4.68, -14.11, -4.67], ["Mo", -3.12, -12.49, -6.24], ["Mo", -1.56, -10.94, -7.8], ["Mo", -4.68, -17.19, -1.61], ["Mo", -3.11, -15.62, -3.12], ["Mo", -1.55, -14.06, -4.64], ["Mo", 0.06, -15.66, -3.15], ["Mo", -15.65, -9.32, -6.22], ["Mo", -14.07, -7.85, -7.81], ["Mo", -14.06, -10.94, -4.72], ["Mo", -12.47, -9.36, -6.21], ["Mo", -10.94, -7.82, -7.82], ["Mo", -14.06, -14.05, -1.55], ["Mo", -12.51, -12.5, -3.13], ["Mo", -10.94, -10.91, -4.68], ["Mo", -9.37, -9.37, -6.24], ["Mo", -7.81, -7.83, -7.81], ["Mo", -6.21, -6.28, -9.33], ["Mo", -12.5, -15.62, 0.0], ["Mo", -10.94, -14.07, -1.57], ["Mo", -9.38, -12.51, -3.12], ["Mo", -7.82, -10.93, -4.69], ["Mo", -6.26, -9.37, -6.26], ["Mo", -4.67, -7.8, -7.8], ["Mo", -3.13, -6.25, -9.38], ["Mo", -10.89, -17.19, 1.56], ["Mo", -9.41, -15.58, -0.03], ["Mo", -7.8, -14.06, -1.57], ["Mo", -6.25, -12.51, -3.12], ["Mo", -4.68, -10.94, -4.7], ["Mo", -3.12, -9.38, -6.24], ["Mo", -15.63, -9.37, -3.12], ["Mo", -6.21, -15.6, -0.03], ["Mo", -4.63, -14.05, -1.55], ["Mo", -3.15, -12.46, -3.16], ["Mo", -1.56, -10.94, -4.7], ["Mo", -3.14, -15.66, 0.04], ["Mo", 0.05, -12.46, -3.15], ["Mo", 0.05, -15.65, 0.04], ["Mo", -14.07, -7.81, -4.68], ["Mo", -12.54, -6.28, -6.29], ["Mo", -14.08, -10.93, -1.57], ["Mo", -12.52, -9.38, -3.13], ["Mo", -10.93, -7.77, -4.7], ["Mo", -9.34, -6.28, -6.27], ["Mo", -12.5, -12.5, -0.01], ["Mo", -10.97, -10.98, -1.6], ["Mo", -9.38, -9.39, -3.1], ["Mo", -7.82, -7.82, -4.71], ["Mo", -6.24, -6.25, -6.24], ["Mo", -4.68, -4.64, -7.8], ["Mo", -12.5, -15.67, 3.08], ["Mo", -10.93, -14.07, 1.55], ["Mo", -9.38, -12.46, 0.01], ["Mo", -7.78, -10.98, -1.59], ["Mo", -6.24, -9.38, -3.15], ["Mo", -4.7, -7.82, -4.69], ["Mo", -3.13, -6.25, -6.27], ["Mo", -9.42, -15.6, 3.14], ["Mo", -7.81, -14.11, 1.55], ["Mo", -6.25, -12.51, 0.0], ["Mo", -4.69, -10.93, -1.55], ["Mo", -3.12, -9.36, -3.12], ["Mo", -1.56, -7.82, -4.7], ["Mo", -6.21, -15.6, 3.14], ["Mo", -4.69, -14.05, 1.57], ["Mo", -3.15, -12.47, 0.03], ["Mo", -1.6, -10.9, -1.6], ["Mo", 0.0, -9.37, -3.12], ["Mo", -1.6, -14.1, 1.58], ["Mo", 1.59, -14.12, 1.59], ["Mo", -15.64, -6.26, -3.11], ["Mo", -14.09, -7.81, -1.55], ["Mo", -12.56, -6.28, -3.11], ["Mo", -12.47, -9.37, 0.01], ["Mo", -11.03, -7.82, -1.65], ["Mo", -9.34, -6.3, -3.04], ["Mo", -7.86, -4.7, -4.7], ["Mo", -12.48, -12.47, 3.08], ["Mo", -10.96, -10.98, 1.57], ["Mo", -7.73, -7.81, -1.63], ["Mo", -6.24, -6.24, -3.14], ["Mo", -4.69, -4.7, -4.69], ["Mo", -11.02, -14.1, 4.66], ["Mo", -9.37, -12.51, 3.16], ["Mo", -7.8, -11.0, 1.58], ["Mo", -6.27, -9.38, 0.0], ["Mo", -4.68, -7.83, -1.55], ["Mo", -3.16, -6.27, -3.16], ["Mo", -1.54, -4.7, -4.65], ["Mo", -9.38, -15.57, 6.24], ["Mo", -7.78, -14.08, 4.66], ["Mo", -6.25, -12.51, 3.12], ["Mo", -4.7, -10.93, 1.56], ["Mo", -3.14, -9.38, -0.01], ["Mo", -1.55, -7.79, -1.57], ["Mo", -4.69, -14.05, 4.69], ["Mo", -3.14, -12.52, 3.13], ["Mo", -1.65, -10.94, 1.56], ["Mo", -0.01, -9.45, 0.04], ["Mo", -1.57, -14.07, 4.68], ["Mo", -0.01, -12.45, 3.09], ["Mo", -12.39, -12.48, 6.25], ["Mo", -14.07, -4.7, -1.56], ["Mo", -14.07, -7.83, 1.52], ["Mo", -12.48, -6.22, -0.01], ["Mo", -10.98, -4.64, -1.62], ["Mo", -12.52, -9.38, 3.13], ["Mo", -11.02, -7.82, 1.65], ["Mo", -7.78, -4.65, -1.59], ["Mo", -6.25, -3.13, -3.12], ["Mo", -10.97, -10.89, 4.65], ["Mo", -9.39, -9.38, 3.09], ["Mo", -7.74, -7.82, 1.63], ["Mo", -6.31, -6.24, -0.01], ["Mo", -4.66, -4.69, -1.57], ["Mo", -3.16, -3.08, -3.15], ["Mo", -10.99, -14.09, 7.84], ["Mo", -7.8, -10.9, 4.66], ["Mo", -6.27, -9.41, 3.11], ["Mo", -4.69, -7.82, 1.6], ["Mo", -3.23, -6.32, 0.0], ["Mo", -7.78, -14.08, 7.85], ["Mo", -6.3, -12.52, 6.25], ["Mo", -4.7, -10.9, 4.68], ["Mo", -3.06, -9.41, 3.1], ["Mo", -1.59, -7.74, 1.51], ["Mo", 0.08, -6.36, -0.01], ["Mo", -3.18, -12.54, 6.23], ["Mo", -1.59, -10.99, 4.77], ["Mo", 0.05, -12.52, 6.21], ["Mo", 1.6, -10.99, 4.73], ["Mo", -14.04, -4.67, 1.52], ["Mo", -12.59, -6.29, 3.1], ["Mo", -10.98, -4.65, 1.62], ["Mo", -9.39, -3.17, 0.0], ["Mo", -12.48, -9.35, 6.23], ["Mo", -10.9, -7.76, 4.7], ["Mo", -9.35, -6.28, 3.05], ["Mo", -7.78, -4.64, 1.57], ["Mo", -6.27, -3.12, 0.0], ["Mo", -11.01, -10.9, 7.87], ["Mo", -9.39, -9.42, 6.24], ["Mo", -7.77, -7.81, 4.71], ["Mo", -6.27, -6.21, 3.1], ["Mo", -4.65, -4.67, 1.56], ["Mo", -3.22, -3.05, 0.01], ["Mo", -1.57, -1.61, -1.56], ["Mo", -9.38, -12.49, 9.35], ["Mo", -7.79, -10.9, 7.86], ["Mo", -6.28, -9.41, 6.3], ["Mo", -3.12, -6.24, 3.13], ["Mo", 0.13, -3.02, 0.0], ["Mo", -1.65, -7.77, 4.74], ["Mo", 0.02, -6.33, 3.17], ["Mo", -12.53, -3.07, 3.1], ["Mo", -12.58, -6.27, 6.3], ["Mo", -9.34, -3.09, 3.11], ["Mo", -7.82, -1.56, 1.56], ["Mo", -7.86, -4.69, 4.69], ["Mo", -6.25, -3.12, 3.13], ["Mo", -4.7, -1.51, 1.56], ["Mo", -14.06, -20.28, -1.55], ["Ag", -4.67, -17.21, -4.69], ["Ag", -7.8, -17.21, 1.57], ["Ag", -1.54, -14.05, -1.55], ["Ag", 0.02, -12.49, 0.02], ["Ag", -9.38, -9.33, -0.01], ["Ag", -9.4, -6.28, 0.0], ["Ag", -9.39, -12.5, 6.26], ["Ag", -1.56, -4.67, -1.52], ["Ag", -0.02, -9.37, 3.13], ["Ag", -4.71, -7.81, 4.69], ["Ag", -1.53, -4.68, 1.51], ["Ag", -10.94, -4.71, 4.68]]}, "run_times": ["relaxations with the learned potential PET-MAD, and not DFT, 4 runs (200 atoms): 32 to 41 s each on 4 vCPUs (AMD EPYC).", "PBEsol relaxation, in VASP, 8 runs (200 atoms): 338 to 1,910 s each on 32 vCPUs (AMD EPYC, Intel Xeon).", "r²SCAN single point with optical matrix elements, in VASP, 6 runs (200 atoms): 2,181 to 5,541 s each on 32 vCPUs (AMD EPYC, Intel Xeon).", "PBEsol single point with optical matrix elements, in VASP, 6 runs (200 atoms): 1,168 to 2,581 s each on 32 vCPUs (AMD EPYC, Intel Xeon).", "LDA single point with optical matrix elements, in VASP, 6 runs (200 atoms): 1,130 to 4,031 s each on 32 vCPUs (AMD EPYC, Intel Xeon)."]}